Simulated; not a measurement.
{"material": "amorphous Si₀.₈Ta₀.₂O₁.₈N₀.₂ on GaN", "family": "amorphous insulators on GaN and silicon carbide", "design": {"channel": "GaN", "host": "Si", "guest": "Ta", "share": 0.2, "nitrogen": 0.1}, "what": "one periodic stack of amorphous Si₀.₈Ta₀.₂O₁.₈N₀.₂ and GaN(0001), with two interfaces", "formula": "Ga120Ta8H18N130O78Si32", "method": "Quenched from the melt with the learned potential PET-MAD, and partly relaxed in r²SCAN with the channel's inner planes held. The barriers use this stack's line-up, HSE06 edges for the channel, and dielectric-dependent PBE0 edges for the vibrating glass. The channel is two mirrored halves, whose backs are capped with hydrogen and face each other across a gap.", "check_against_measurements": {"summary": "Barriers for holes were compared with 18 photoemission values from three groups, mostly of simple oxides on GaN. A change of insulator within one group's values was 0.63 eV off, against 1.03 eV for predicting no change, but among the metal oxides alone it was hardly better than predicting no change. Barriers for electrons failed the same check (1.6 eV off, no better than no change), and oxynitrides, the interface's own dipole and the other properties are unchecked.", "properties": {"barrier for holes": {"bar": "missed, with an error in a change of 0.63 eV, where 0.5 was allowed and predicting no change gives 1.03", "least_change_taken_as_resolved": "0.65 eV"}}, "failed": {"barrier for electrons": "an error in a change of 1.63 eV, against a bar of 0.50 and 1.60 for predicting no change"}}, "known_limit": "Against 12 measured cases on GaN and SiC, ten of this method's conduction edges were within about 0.8 eV, as often high as low. MgO's was about 3 eV too low, and that of an oxide of Al and Ti 1.5 eV too high. So a change in the barrier for electrons between insulators was no better than predicting none.", "caveats": ["By our own rule, a cell is partly crystallised if its cations' strongest Bragg peak is over half a perfect crystal's. Glassy ones have 0.15 to 0.4 of it, and some lie between.", "The hybrid's gaps of these glasses can miss those of real films by about 2 eV either way. Silica's is 9.9 eV against a measured 8.9 (Afanas'ev and Stesmans, 2000), and MgO's barriers on GaN are 2.3 eV for holes and 0.1 for electrons, against a measured 1.2 and 2.8 (Supardan and colleagues, 2019)."], "against_photoemission": "This very pair wasn't compared. In the check's SiO₂ on GaN, the barrier for holes is within 0.1 eV of the median of 2 series of measurements (whose values span 1.2 eV). Nitrogen moves the valence edge, and this design may miss by another amount.", "quench_ps": 13.8, "partly_crystallised": false, "strongest_bragg_peak_of_the_cations": 0.262, "barriers_ev": {"electrons": 2.419, "holes": 1.843}, "r2scan_gap_at_one_k_point_ev": 1.643, "largest_force_left_ev_angstrom": 0.041, "structure_from_learned_potential": {"lattice_angstrom": [[9.567, 5.524, 0.0], [-9.567, 5.524, 0.0], [0.0, 0.0, 47.158]], "sites_fractional": [["Ga", 0.9979, 0.5071, 0.591], ["Ga", 0.1674, 0.837, 0.5959], ["Ga", 0.0013, 0.001, 0.5949], ["Ga", 0.1648, 0.3366, 0.5936], ["Ga", 0.3342, 0.6712, 0.5983], ["Ga", 0.3314, 0.1687, 0.5922], ["Ga", 0.4986, 0.4964, 0.5957], ["Ga", 0.6537, 0.8282, 0.597], ["Ga", 0.5067, 0.0092, 0.5968], ["Ga", 0.6708, 0.3397, 0.5898], ["Ga", 0.8319, 0.6712, 0.5945], ["Ga", 0.8371, 0.1734, 0.5974], ["N", 0.1709, 0.6733, 0.581], ["N", 0.3364, 0.0027, 0.5823], ["N", 0.1654, 0.1695, 0.5802], ["N", 0.3347, 0.5049, 0.583], ["N", 0.495, 0.839, 0.5819], ["N", 0.499, 0.3321, 0.5797], ["N", 0.6609, 0.6667, 0.5819], ["N", 0.8291, 0.9994, 0.5848], ["N", 0.6722, 0.1699, 0.581], ["N", 0.8328, 0.5089, 0.5787], ["N", 0.0015, 0.8353, 0.5809], ["N", 0.9972, 0.3372, 0.5809], ["Ga", 0.1689, 0.6688, 0.54], ["Ga", 0.3341, 0.9994, 0.5403], ["Ga", 0.1661, 0.1667, 0.5393], ["Ga", 0.334, 0.5018, 0.5408], ["Ga", 0.4987, 0.8337, 0.5407], ["Ga", 0.4994, 0.3335, 0.5389], ["Ga", 0.6657, 0.6667, 0.5404], ["Ga", 0.8321, 0.9996, 0.5413], ["Ga", 0.6674, 0.1656, 0.5398], ["Ga", 0.8337, 0.5021, 0.5384], ["Ga", 0.0005, 0.8331, 0.54], ["Ga", 0.9989, 0.333, 0.5396], ["N", 0.0, 0.5, 0.5263], ["N", 0.1667, 0.8333, 0.5263], ["N", 0.0, 0.0, 0.5263], ["N", 0.1667, 0.3333, 0.5263], ["N", 0.3333, 0.6667, 0.5263], ["N", 0.3333, 0.1667, 0.5263], ["N", 0.5, 0.5, 0.5263], ["N", 0.6667, 0.8333, 0.5263], ["N", 0.5, 0.0, 0.5263], ["N", 0.6667, 0.3333, 0.5263], ["N", 0.8333, 0.6667, 0.5263], ["N", 0.8333, 0.1667, 0.5263], ["Ga", 0.0, 0.5, 0.4848], ["Ga", 0.1667, 0.8333, 0.4848], ["Ga", 0.0, 0.0, 0.4848], ["Ga", 0.1667, 0.3333, 0.4848], ["Ga", 0.3333, 0.6667, 0.4848], ["Ga", 0.3333, 0.1667, 0.4848], ["Ga", 0.5, 0.5, 0.4848], ["Ga", 0.6667, 0.8333, 0.4848], ["Ga", 0.5, 0.0, 0.4848], ["Ga", 0.6667, 0.3333, 0.4848], ["Ga", 0.8333, 0.6667, 0.4848], ["Ga", 0.8333, 0.1667, 0.4848], ["N", 0.1667, 0.6667, 0.4712], ["N", 0.3333, 1.0, 0.4712], ["N", 0.1667, 0.1667, 0.4712], ["N", 0.3333, 0.5, 0.4712], ["N", 0.5, 0.8333, 0.4712], ["N", 0.5, 0.3333, 0.4712], ["N", 0.6667, 0.6667, 0.4712], ["N", 0.8333, 1.0, 0.4712], ["N", 0.6667, 0.1667, 0.4712], ["N", 0.8333, 0.5, 0.4712], ["N", 0.0, 0.8333, 0.4712], ["N", 1.0, 0.3333, 0.4712], ["Ga", 0.1667, 0.6667, 0.4297], ["Ga", 0.3333, 1.0, 0.4297], ["Ga", 0.1667, 0.1667, 0.4297], ["Ga", 0.3333, 0.5, 0.4297], ["Ga", 0.5, 0.8333, 0.4297], ["Ga", 0.5, 0.3333, 0.4297], ["Ga", 0.6667, 0.6667, 0.4297], ["Ga", 0.8333, 1.0, 0.4297], ["Ga", 0.6667, 0.1667, 0.4297], ["Ga", 0.8333, 0.5, 0.4297], ["Ga", 0.0, 0.8333, 0.4297], ["Ga", 1.0, 0.3333, 0.4297], ["N", 0.0, 0.5, 0.4162], ["N", 0.1667, 0.8333, 0.4162], ["N", 0.0, 0.0, 0.4162], ["N", 0.1667, 0.3333, 0.4162], ["N", 0.3333, 0.6667, 0.4162], ["N", 0.3333, 0.1667, 0.4162], ["N", 0.5, 0.5, 0.4162], ["N", 0.6667, 0.8333, 0.4162], ["N", 0.5, 0.0, 0.4162], ["N", 0.6667, 0.3333, 0.4162], ["N", 0.8333, 0.6667, 0.4162], ["N", 0.8333, 0.1667, 0.4162], ["Ga", 0.0, 0.5, 0.3747], ["Ga", 0.1667, 0.8333, 0.3747], ["Ga", 0.0, 0.0, 0.3747], ["Ga", 0.1667, 0.3333, 0.3747], ["Ga", 0.3333, 0.6667, 0.3747], ["Ga", 0.3333, 0.1667, 0.3747], ["Ga", 0.5, 0.5, 0.3747], ["Ga", 0.6667, 0.8333, 0.3747], ["Ga", 0.5, 0.0, 0.3747], ["Ga", 0.6667, 0.3333, 0.3747], ["Ga", 0.8333, 0.6667, 0.3747], ["Ga", 0.8333, 0.1667, 0.3747], ["N", 0.1667, 0.6667, 0.3611], ["N", 0.3333, 1.0, 0.3611], ["N", 0.1667, 0.1667, 0.3611], ["N", 0.3333, 0.5, 0.3611], ["N", 0.5, 0.8333, 0.3611], ["N", 0.5, 0.3333, 0.3611], ["N", 0.6667, 0.6667, 0.3611], ["N", 0.8333, 1.0, 0.3611], ["N", 0.6667, 0.1667, 0.3611], ["N", 0.8333, 0.5, 0.3611], ["N", 0.0, 0.8333, 0.3611], ["N", 1.0, 0.3333, 0.3611], ["H", 0.3333, 1.0, 0.3395], ["H", 0.1667, 0.1667, 0.3395], ["H", 0.3333, 0.5, 0.3395], ["H", 0.5, 0.8333, 0.3395], ["H", 0.6667, 0.6667, 0.3395], ["H", 0.6667, 0.1667, 0.3395], ["H", 0.8333, 0.5, 0.3395], ["H", 0.0, 0.8333, 0.3395], ["H", 1.0, 0.3333, 0.3395], ["Ga", 0.004, 0.5032, 0.9996], ["Ga", 0.171, 0.8306, 0.0009], ["Ga", 0.002, 0.0062, 0.0002], ["Ga", 0.1695, 0.3333, 0.9974], ["Ga", 0.3385, 0.6659, 0.001], ["Ga", 0.3345, 0.1789, 0.0011], ["Ga", 0.5065, 0.4986, 0.9991], ["Ga", 0.6669, 0.8367, 0.0073], ["Ga", 0.5045, 0.0155, 0.9966], ["Ga", 0.6744, 0.3397, 0.0001], ["Ga", 0.8427, 0.6748, 0.9991], ["Ga", 0.8357, 0.1713, 0.0007], ["N", 0.1737, 0.6644, 0.0148], ["N", 0.3346, 0.0062, 0.0117], ["N", 0.165, 0.1696, 0.0147], ["N", 0.3387, 0.498, 0.0128], ["N", 0.5012, 0.8438, 0.0124], ["N", 0.5076, 0.3376, 0.0146], ["N", 0.6714, 0.6709, 0.0137], ["N", 0.8332, 0.003, 0.0144], ["N", 0.6689, 0.1705, 0.0138], ["N", 0.8382, 0.5076, 0.0136], ["N", 0.0062, 0.8407, 0.0134], ["N", 0.0041, 0.3351, 0.014], ["Ga", 0.1668, 0.6653, 0.0555], ["Ga", 0.3337, 0.0012, 0.0542], ["Ga", 0.1664, 0.1678, 0.0552], ["Ga", 0.3333, 0.4981, 0.0543], ["Ga", 0.4983, 0.8352, 0.0552], ["Ga", 0.5014, 0.3341, 0.0553], ["Ga", 0.6673, 0.6651, 0.0555], ["Ga", 0.8353, 0.0024, 0.056], ["Ga", 0.6667, 0.167, 0.0548], ["Ga", 0.8341, 0.5006, 0.0547], ["Ga", 0.0007, 0.8344, 0.0547], ["Ga", 0.0015, 0.334, 0.0546], ["N", 0.0, 0.5, 0.0686], ["N", 0.1667, 0.8333, 0.0686], ["N", 0.0, 0.0, 0.0686], ["N", 0.1667, 0.3333, 0.0686], ["N", 0.3333, 0.6667, 0.0686], ["N", 0.3333, 0.1667, 0.0686], ["N", 0.5, 0.5, 0.0686], ["N", 0.6667, 0.8333, 0.0686], ["N", 0.5, 0.0, 0.0686], ["N", 0.6667, 0.3333, 0.0686], ["N", 0.8333, 0.6667, 0.0686], ["N", 0.8333, 0.1667, 0.0686], ["Ga", 0.0, 0.5, 0.1101], ["Ga", 0.1667, 0.8333, 0.1101], ["Ga", 0.0, 0.0, 0.1101], ["Ga", 0.1667, 0.3333, 0.1101], ["Ga", 0.3333, 0.6667, 0.1101], ["Ga", 0.3333, 0.1667, 0.1101], ["Ga", 0.5, 0.5, 0.1101], ["Ga", 0.6667, 0.8333, 0.1101], ["Ga", 0.5, 0.0, 0.1101], ["Ga", 0.6667, 0.3333, 0.1101], ["Ga", 0.8333, 0.6667, 0.1101], ["Ga", 0.8333, 0.1667, 0.1101], ["N", 0.1667, 0.6667, 0.1237], ["N", 0.3333, 1.0, 0.1237], ["N", 0.1667, 0.1667, 0.1237], ["N", 0.3333, 0.5, 0.1237], ["N", 0.5, 0.8333, 0.1237], ["N", 0.5, 0.3333, 0.1237], ["N", 0.6667, 0.6667, 0.1237], ["N", 0.8333, 1.0, 0.1237], ["N", 0.6667, 0.1667, 0.1237], ["N", 0.8333, 0.5, 0.1237], ["N", 0.0, 0.8333, 0.1237], ["N", 1.0, 0.3333, 0.1237], ["Ga", 0.1667, 0.6667, 0.1652], ["Ga", 0.3333, 1.0, 0.1652], ["Ga", 0.1667, 0.1667, 0.1652], ["Ga", 0.3333, 0.5, 0.1652], ["Ga", 0.5, 0.8333, 0.1652], ["Ga", 0.5, 0.3333, 0.1652], ["Ga", 0.6667, 0.6667, 0.1652], ["Ga", 0.8333, 1.0, 0.1652], ["Ga", 0.6667, 0.1667, 0.1652], ["Ga", 0.8333, 0.5, 0.1652], ["Ga", 0.0, 0.8333, 0.1652], ["Ga", 1.0, 0.3333, 0.1652], ["N", 0.0, 0.5, 0.1788], ["N", 0.1667, 0.8333, 0.1788], ["N", 0.0, 0.0, 0.1788], ["N", 0.1667, 0.3333, 0.1788], ["N", 0.3333, 0.6667, 0.1788], ["N", 0.3333, 0.1667, 0.1788], ["N", 0.5, 0.5, 0.1788], ["N", 0.6667, 0.8333, 0.1788], ["N", 0.5, 0.0, 0.1788], ["N", 0.6667, 0.3333, 0.1788], ["N", 0.8333, 0.6667, 0.1788], ["N", 0.8333, 0.1667, 0.1788], ["Ga", 0.0, 0.5, 0.2203], ["Ga", 0.1667, 0.8333, 0.2203], ["Ga", 0.0, 0.0, 0.2203], ["Ga", 0.1667, 0.3333, 0.2203], ["Ga", 0.3333, 0.6667, 0.2203], ["Ga", 0.3333, 0.1667, 0.2203], ["Ga", 0.5, 0.5, 0.2203], ["Ga", 0.6667, 0.8333, 0.2203], ["Ga", 0.5, 0.0, 0.2203], ["Ga", 0.6667, 0.3333, 0.2203], ["Ga", 0.8333, 0.6667, 0.2203], ["Ga", 0.8333, 0.1667, 0.2203], ["N", 0.1667, 0.6667, 0.2339], ["N", 0.3333, 1.0, 0.2339], ["N", 0.1667, 0.1667, 0.2339], ["N", 0.3333, 0.5, 0.2339], ["N", 0.5, 0.8333, 0.2339], ["N", 0.5, 0.3333, 0.2339], ["N", 0.6667, 0.6667, 0.2339], ["N", 0.8333, 1.0, 0.2339], ["N", 0.6667, 0.1667, 0.2339], ["N", 0.8333, 0.5, 0.2339], ["N", 0.0, 0.8333, 0.2339], ["N", 1.0, 0.3333, 0.2339], ["H", 0.3333, 1.0, 0.2555], ["H", 0.1667, 0.1667, 0.2555], ["H", 0.3333, 0.5, 0.2555], ["H", 0.5, 0.8333, 0.2555], ["H", 0.6667, 0.6667, 0.2555], ["H", 0.6667, 0.1667, 0.2555], ["H", 0.8333, 0.5, 0.2555], ["H", 0.0, 0.8333, 0.2555], ["H", 1.0, 0.3333, 0.2555], ["Si", 0.5325, 0.8685, 0.7206], ["O", 0.469, 0.9954, 0.7824], ["Si", 0.5586, 0.2017, 0.9415], ["N", 0.2501, 0.8632, 0.8251], ["O", 0.6459, 0.6743, 0.6741], ["O", 0.0527, 0.4142, 0.6722], ["Si", 0.8071, 0.7649, 0.6599], ["Si", 0.2618, 0.0037, 0.8454], ["O", 0.0689, 0.8214, 0.7842], ["O", 0.3304, 0.2802, 0.9693], ["O", 0.4038, 0.7172, 0.9079], ["O", 0.9882, 0.5517, 0.6284], ["O", 0.9941, 0.6053, 0.8169], ["O", 0.1129, 0.9397, 0.9431], ["O", 0.9661, 0.7214, 0.8611], ["Si", 0.6376, 0.887, 0.8539], ["N", 0.463, 0.4575, 0.8326], ["O", 0.7877, 0.2794, 0.7714], ["Ta", 0.1277, 0.6676, 0.6518], ["O", 0.3004, 0.5574, 0.8102], ["O", 0.6438, 0.9882, 0.8271], ["Si", 0.4354, 0.0404, 0.7519], ["O", 0.2902, 0.5085, 0.7555], ["O", 0.5625, 0.0648, 0.6352], ["O", 0.9862, 0.0571, 0.9641], ["O", 0.8045, 0.4487, 0.8588], ["N", 0.3521, 0.2894, 0.7805], ["Si", 0.1783, 0.1911, 0.6902], ["Ta", 0.4634, 0.9714, 0.8225], ["Si", 0.3309, 0.2767, 0.9351], ["O", 0.1738, 0.3294, 0.8395], ["Si", 0.8763, 0.593, 0.8396], ["O", 0.5929, 0.6616, 0.7925], ["N", 0.177, 0.8554, 0.6386], ["Ta", 0.779, 0.4094, 0.8983], ["Si", 0.9375, 0.315, 0.7589], ["O", 0.9314, 0.9677, 0.91], ["O", 0.5488, 0.7684, 0.6311], ["Si", 0.4164, 0.3035, 0.6528], ["O", 0.9648, 0.4666, 0.9622], ["O", 0.6534, 0.3336, 0.9616], ["O", 0.7843, 0.903, 0.6562], ["O", 0.5274, 0.4747, 0.7314], ["Si", 0.2132, 0.5413, 0.782], ["Ta", 0.9696, 0.322, 0.9417], ["O", 0.8213, 0.6923, 0.6322], ["N", 0.445, 0.1142, 0.8403], ["O", 0.573, 0.5447, 0.961], ["O", 0.858, 0.2085, 0.6387], ["O", 0.7952, 0.5706, 0.712], ["O", 0.275, 0.0018, 0.7499], ["O", 0.7969, 0.3196, 0.6865], ["O", 0.7213, 0.5254, 0.9149], ["O", 0.273, 0.6513, 0.6364], ["Si", 0.9457, 0.0554, 0.7751], ["O", 0.9355, 0.1691, 0.7548], ["O", 0.0426, 0.7991, 0.7297], ["O", 0.6588, 0.2296, 0.9123], ["O", 0.0329, 0.1779, 0.6795], ["Ta", 0.4214, 0.2752, 0.8173], ["O", 0.9411, 0.2063, 0.907], ["O", 0.9858, 0.0882, 0.8603], ["Si", 0.0979, 0.7748, 0.8825], ["O", 0.1943, 0.7046, 0.8767], ["Ta", 0.6682, 0.2339, 0.6551], ["Ta", 0.3475, 0.3757, 0.7479], ["O", 0.1367, 0.7495, 0.9657], ["O", 0.1792, 0.1775, 0.9215], ["O", 0.1314, 0.308, 0.6311], ["Si", 0.3412, 0.7091, 0.8767], ["O", 0.1956, 0.9423, 0.8765], ["O", 0.4604, 0.848, 0.8591], ["O", 0.5425, 0.2072, 0.749], ["O", 0.1342, 0.3561, 0.9593], ["N", 0.2257, 0.1242, 0.832], ["N", 0.0301, 0.6128, 0.6902], ["O", 0.5009, 0.0557, 0.9583], ["O", 0.4657, 0.9672, 0.7244], ["N", 0.6365, 0.7424, 0.8489], ["O", 0.6561, 0.7171, 0.9243], ["O", 0.8252, 0.1803, 0.9618], ["O", 0.0281, 0.7226, 0.913], ["Si", 0.1072, 0.9094, 0.7552], ["O", 0.3231, 0.5662, 0.8643], ["Si", 0.1291, 0.7408, 0.8028], ["O", 0.7949, 0.9221, 0.7809], ["O", 0.4014, 0.6659, 0.9643], ["Si", 0.3163, 0.4762, 0.8373], ["Si", 0.0327, 0.7706, 0.9457], ["O", 0.0561, 0.4103, 0.7817], ["Si", 0.615, 0.7972, 0.6624], ["N", 0.8646, 0.7, 0.9588], ["Si", 0.0935, 0.1619, 0.835], ["Si", 0.9514, 0.6978, 0.7044], ["Si", 0.7147, 0.6227, 0.9408], ["Si", 0.9567, 0.4347, 0.6962], ["O", 0.0428, 0.0106, 0.7574], ["O", 0.4367, 0.222, 0.926], ["O", 0.7234, 0.472, 0.762], ["O", 0.9734, 0.398, 0.7287], ["Si", 0.8967, 0.0653, 0.8895], ["O", 0.5217, 0.262, 0.669], ["O", 0.932, 0.7954, 0.6815], ["O", 0.7335, 0.9868, 0.8796], ["O", 0.4846, 0.4323, 0.632], ["O", 0.205, 0.684, 0.7806], ["O", 0.594, 0.2984, 0.8023], ["Ta", 0.4612, 0.6209, 0.9324], ["Si", 0.0486, 0.0375, 0.9349], ["Si", 0.6624, 0.3132, 0.7715], ["O", 0.3764, 0.4325, 0.9216], ["O", 0.0407, 0.0017, 0.6325], ["Si", 0.0147, 0.2709, 0.6544], ["O", 0.7142, 0.3616, 0.628], ["N", 0.5653, 0.8039, 0.7469], ["Si", 0.6712, 0.7776, 0.7678], ["O", 0.7506, 0.7161, 0.748], ["O", 0.9459, 0.4389, 0.9095], ["O", 0.2136, 0.2363, 0.7234], ["O", 0.0113, 0.1272, 0.805], ["O", 0.3141, 0.3185, 0.6748], ["Si", 0.6178, 0.6266, 0.8256], ["O", 0.544, 0.849, 0.687], ["Si", 0.6958, 0.5589, 0.7382], ["O", 0.182, 0.0495, 0.6809], ["O", 0.3153, 0.1521, 0.6336], ["O", 0.7511, 0.5995, 0.8239], ["Si", 0.1702, 0.0023, 0.6476]]}, "structure_after_r2scan": {"lattice_angstrom": [[9.567, 5.524, 0.0], [-9.567, 5.524, 0.0], [0.0, 0.0, 47.158]], "sites_fractional": [["Ga", 0.9979, 0.5032, 0.5911], ["Ga", 0.1675, 0.8332, 0.5955], ["Ga", 0.0017, 0.9978, 0.5948], ["Ga", 0.1647, 0.333, 0.5938], ["Ga", 0.3348, 0.6675, 0.5986], ["Ga", 0.3314, 0.1657, 0.5922], ["Ga", 0.4982, 0.4929, 0.5962], ["Ga", 0.6535, 0.8247, 0.5965], ["Ga", 0.5065, 0.0062, 0.5964], ["Ga", 0.6711, 0.3368, 0.5902], ["Ga", 0.8324, 0.6687, 0.5943], ["Ga", 0.8371, 0.1696, 0.5972], ["N", 0.1709, 0.6696, 0.5811], ["N", 0.3364, 0.0002, 0.582], ["N", 0.1658, 0.1667, 0.5802], ["N", 0.3347, 0.5017, 0.5831], ["N", 0.4946, 0.8358, 0.5819], ["N", 0.4995, 0.3295, 0.58], ["N", 0.6608, 0.6631, 0.5819], ["N", 0.8292, 0.9961, 0.5846], ["N", 0.6727, 0.1676, 0.5808], ["N", 0.8332, 0.506, 0.5789], ["N", 0.0017, 0.8325, 0.5807], ["N", 0.9977, 0.3341, 0.5809], ["Ga", 0.1688, 0.6683, 0.5401], ["Ga", 0.3341, 0.9993, 0.5402], ["Ga", 0.1662, 0.1665, 0.5393], ["Ga", 0.334, 0.5014, 0.5409], ["Ga", 0.4984, 0.8334, 0.5406], ["Ga", 0.4996, 0.3334, 0.539], ["Ga", 0.6656, 0.6661, 0.5404], ["Ga", 0.8322, 0.9992, 0.5412], ["Ga", 0.6675, 0.1655, 0.5397], ["Ga", 0.8337, 0.5019, 0.5385], ["Ga", 0.0005, 0.8329, 0.5398], ["Ga", 0.9991, 0.3327, 0.5397], ["N", 0.0, 0.5, 0.5263], ["N", 0.1667, 0.8333, 0.5263], ["N", 0.0, 0.0, 0.5263], ["N", 0.1667, 0.3333, 0.5263], ["N", 0.3333, 0.6667, 0.5263], ["N", 0.3333, 0.1667, 0.5263], ["N", 0.5, 0.5, 0.5263], ["N", 0.6667, 0.8333, 0.5263], ["N", 0.5, 0.0, 0.5263], ["N", 0.6667, 0.3333, 0.5263], ["N", 0.8333, 0.6667, 0.5263], ["N", 0.8333, 0.1667, 0.5263], ["Ga", 0.0, 0.5, 0.4848], ["Ga", 0.1667, 0.8333, 0.4848], ["Ga", 0.0, 0.0, 0.4848], ["Ga", 0.1667, 0.3333, 0.4848], ["Ga", 0.3333, 0.6667, 0.4848], ["Ga", 0.3333, 0.1667, 0.4848], ["Ga", 0.5, 0.5, 0.4848], ["Ga", 0.6667, 0.8333, 0.4848], ["Ga", 0.5, 0.0, 0.4848], ["Ga", 0.6667, 0.3333, 0.4848], ["Ga", 0.8333, 0.6667, 0.4848], ["Ga", 0.8333, 0.1667, 0.4848], ["N", 0.1667, 0.6667, 0.4712], ["N", 0.3333, 1.0, 0.4712], ["N", 0.1667, 0.1667, 0.4712], ["N", 0.3333, 0.5, 0.4712], ["N", 0.5, 0.8333, 0.4712], ["N", 0.5, 0.3333, 0.4712], ["N", 0.6667, 0.6667, 0.4712], ["N", 0.8333, 1.0, 0.4712], ["N", 0.6667, 0.1667, 0.4712], ["N", 0.8333, 0.5, 0.4712], ["N", 0.0, 0.8333, 0.4712], ["N", 1.0, 0.3333, 0.4712], ["Ga", 0.1667, 0.6667, 0.4297], ["Ga", 0.3333, 1.0, 0.4297], ["Ga", 0.1667, 0.1667, 0.4297], ["Ga", 0.3333, 0.5, 0.4297], ["Ga", 0.5, 0.8333, 0.4297], ["Ga", 0.5, 0.3333, 0.4297], ["Ga", 0.6667, 0.6667, 0.4297], ["Ga", 0.8333, 1.0, 0.4297], ["Ga", 0.6667, 0.1667, 0.4297], ["Ga", 0.8333, 0.5, 0.4297], ["Ga", 0.0, 0.8333, 0.4297], ["Ga", 1.0, 0.3333, 0.4297], ["N", 0.0, 0.5, 0.4162], ["N", 0.1667, 0.8333, 0.4162], ["N", 0.0, 0.0, 0.4162], ["N", 0.1667, 0.3333, 0.4162], ["N", 0.3333, 0.6667, 0.4162], ["N", 0.3333, 0.1667, 0.4162], ["N", 0.5, 0.5, 0.4162], ["N", 0.6667, 0.8333, 0.4162], ["N", 0.5, 0.0, 0.4162], ["N", 0.6667, 0.3333, 0.4162], ["N", 0.8333, 0.6667, 0.4162], ["N", 0.8333, 0.1667, 0.4162], ["Ga", 0.0, 0.5, 0.3747], ["Ga", 0.1667, 0.8333, 0.3747], ["Ga", 0.0, 0.0, 0.3747], ["Ga", 0.1667, 0.3333, 0.3747], ["Ga", 0.3333, 0.6667, 0.3747], ["Ga", 0.3333, 0.1667, 0.3747], ["Ga", 0.5, 0.5, 0.3747], ["Ga", 0.6667, 0.8333, 0.3747], ["Ga", 0.5, 0.0, 0.3747], ["Ga", 0.6667, 0.3333, 0.3747], ["Ga", 0.8333, 0.6667, 0.3747], ["Ga", 0.8333, 0.1667, 0.3747], ["N", 0.1667, 0.6667, 0.3611], ["N", 0.3333, 1.0, 0.3611], ["N", 0.1667, 0.1667, 0.3611], ["N", 0.3333, 0.5, 0.3611], ["N", 0.5, 0.8333, 0.3611], ["N", 0.5, 0.3333, 0.3611], ["N", 0.6667, 0.6667, 0.3611], ["N", 0.8333, 1.0, 0.3611], ["N", 0.6667, 0.1667, 0.3611], ["N", 0.8333, 0.5, 0.3611], ["N", 0.0, 0.8333, 0.3611], ["N", 1.0, 0.3333, 0.3611], ["H", 0.3333, 1.0, 0.3395], ["H", 0.1667, 0.1667, 0.3395], ["H", 0.3333, 0.5, 0.3395], ["H", 0.5, 0.8333, 0.3395], ["H", 0.6667, 0.6667, 0.3395], ["H", 0.6667, 0.1667, 0.3395], ["H", 0.8333, 0.5, 0.3395], ["H", 0.0, 0.8333, 0.3395], ["H", 1.0, 0.3333, 0.3395], ["Ga", 0.0012, 0.4995, 0.9989], ["Ga", 0.1675, 0.8257, 0.0008], ["Ga", 0.9993, 0.0022, 0.0001], ["Ga", 0.1657, 0.3293, 0.9976], ["Ga", 0.3373, 0.6624, 0.0006], ["Ga", 0.3313, 0.1744, 0.0013], ["Ga", 0.5046, 0.4953, 0.9992], ["Ga", 0.6655, 0.8341, 0.0067], ["Ga", 0.5012, 0.0099, 0.9971], ["Ga", 0.6699, 0.3342, 0.9998], ["Ga", 0.8394, 0.6708, 0.9987], ["Ga", 0.8329, 0.1679, 0.0011], ["N", 0.1719, 0.6601, 0.0147], ["N", 0.3313, 0.0019, 0.0118], ["N", 0.1618, 0.1659, 0.0147], ["N", 0.3364, 0.4941, 0.0127], ["N", 0.4992, 0.8397, 0.0125], ["N", 0.5047, 0.3341, 0.0147], ["N", 0.6695, 0.6681, 0.0135], ["N", 0.8317, 0.0002, 0.0145], ["N", 0.666, 0.1667, 0.014], ["N", 0.8352, 0.5032, 0.0132], ["N", 0.0033, 0.8365, 0.0133], ["N", 0.0016, 0.3325, 0.014], ["Ga", 0.1665, 0.6646, 0.0553], ["Ga", 0.3331, 0.0005, 0.0542], ["Ga", 0.1658, 0.1674, 0.0552], ["Ga", 0.3329, 0.4976, 0.0543], ["Ga", 0.4981, 0.8349, 0.0552], ["Ga", 0.5011, 0.3337, 0.0553], ["Ga", 0.6673, 0.665, 0.0554], ["Ga", 0.835, 0.0019, 0.0559], ["Ga", 0.6663, 0.1668, 0.0548], ["Ga", 0.8337, 0.5001, 0.0544], ["Ga", 0.0003, 0.8339, 0.0546], ["Ga", 0.0012, 0.334, 0.0546], ["N", 0.0, 0.5, 0.0686], ["N", 0.1667, 0.8333, 0.0686], ["N", 0.0, 0.0, 0.0686], ["N", 0.1667, 0.3333, 0.0686], ["N", 0.3333, 0.6667, 0.0686], ["N", 0.3333, 0.1667, 0.0686], ["N", 0.5, 0.5, 0.0686], ["N", 0.6667, 0.8333, 0.0686], ["N", 0.5, 0.0, 0.0686], ["N", 0.6667, 0.3333, 0.0686], ["N", 0.8333, 0.6667, 0.0686], ["N", 0.8333, 0.1667, 0.0686], ["Ga", 0.0, 0.5, 0.1101], ["Ga", 0.1667, 0.8333, 0.1101], ["Ga", 0.0, 0.0, 0.1101], ["Ga", 0.1667, 0.3333, 0.1101], ["Ga", 0.3333, 0.6667, 0.1101], ["Ga", 0.3333, 0.1667, 0.1101], ["Ga", 0.5, 0.5, 0.1101], ["Ga", 0.6667, 0.8333, 0.1101], ["Ga", 0.5, 0.0, 0.1101], ["Ga", 0.6667, 0.3333, 0.1101], ["Ga", 0.8333, 0.6667, 0.1101], ["Ga", 0.8333, 0.1667, 0.1101], ["N", 0.1667, 0.6667, 0.1237], ["N", 0.3333, 1.0, 0.1237], ["N", 0.1667, 0.1667, 0.1237], ["N", 0.3333, 0.5, 0.1237], ["N", 0.5, 0.8333, 0.1237], ["N", 0.5, 0.3333, 0.1237], ["N", 0.6667, 0.6667, 0.1237], ["N", 0.8333, 1.0, 0.1237], ["N", 0.6667, 0.1667, 0.1237], ["N", 0.8333, 0.5, 0.1237], ["N", 0.0, 0.8333, 0.1237], ["N", 1.0, 0.3333, 0.1237], ["Ga", 0.1667, 0.6667, 0.1652], ["Ga", 0.3333, 1.0, 0.1652], ["Ga", 0.1667, 0.1667, 0.1652], ["Ga", 0.3333, 0.5, 0.1652], ["Ga", 0.5, 0.8333, 0.1652], ["Ga", 0.5, 0.3333, 0.1652], ["Ga", 0.6667, 0.6667, 0.1652], ["Ga", 0.8333, 1.0, 0.1652], ["Ga", 0.6667, 0.1667, 0.1652], ["Ga", 0.8333, 0.5, 0.1652], ["Ga", 0.0, 0.8333, 0.1652], ["Ga", 1.0, 0.3333, 0.1652], ["N", 0.0, 0.5, 0.1788], ["N", 0.1667, 0.8333, 0.1788], ["N", 0.0, 0.0, 0.1788], ["N", 0.1667, 0.3333, 0.1788], ["N", 0.3333, 0.6667, 0.1788], ["N", 0.3333, 0.1667, 0.1788], ["N", 0.5, 0.5, 0.1788], ["N", 0.6667, 0.8333, 0.1788], ["N", 0.5, 0.0, 0.1788], ["N", 0.6667, 0.3333, 0.1788], ["N", 0.8333, 0.6667, 0.1788], ["N", 0.8333, 0.1667, 0.1788], ["Ga", 0.0, 0.5, 0.2203], ["Ga", 0.1667, 0.8333, 0.2203], ["Ga", 0.0, 0.0, 0.2203], ["Ga", 0.1667, 0.3333, 0.2203], ["Ga", 0.3333, 0.6667, 0.2203], ["Ga", 0.3333, 0.1667, 0.2203], ["Ga", 0.5, 0.5, 0.2203], ["Ga", 0.6667, 0.8333, 0.2203], ["Ga", 0.5, 0.0, 0.2203], ["Ga", 0.6667, 0.3333, 0.2203], ["Ga", 0.8333, 0.6667, 0.2203], ["Ga", 0.8333, 0.1667, 0.2203], ["N", 0.1667, 0.6667, 0.2339], ["N", 0.3333, 1.0, 0.2339], ["N", 0.1667, 0.1667, 0.2339], ["N", 0.3333, 0.5, 0.2339], ["N", 0.5, 0.8333, 0.2339], ["N", 0.5, 0.3333, 0.2339], ["N", 0.6667, 0.6667, 0.2339], ["N", 0.8333, 1.0, 0.2339], ["N", 0.6667, 0.1667, 0.2339], ["N", 0.8333, 0.5, 0.2339], ["N", 0.0, 0.8333, 0.2339], ["N", 1.0, 0.3333, 0.2339], ["H", 0.3333, 1.0, 0.2555], ["H", 0.1667, 0.1667, 0.2555], ["H", 0.3333, 0.5, 0.2555], ["H", 0.5, 0.8333, 0.2555], ["H", 0.6667, 0.6667, 0.2555], ["H", 0.6667, 0.1667, 0.2555], ["H", 0.8333, 0.5, 0.2555], ["H", 0.0, 0.8333, 0.2555], ["H", 1.0, 0.3333, 0.2555], ["Si", 0.5125, 0.8366, 0.7197], ["O", 0.4532, 0.9632, 0.7812], ["Si", 0.5482, 0.1846, 0.9415], ["N", 0.2318, 0.8313, 0.824], ["O", 0.6419, 0.6583, 0.6732], ["O", 0.0519, 0.3948, 0.6731], ["Si", 0.8046, 0.7514, 0.66], ["Si", 0.2433, 0.9727, 0.8433], ["O", 0.0446, 0.792, 0.785], ["O", 0.3233, 0.266, 0.9689], ["O", 0.3888, 0.6892, 0.9066], ["O", 0.9883, 0.539, 0.629], ["O", 0.9764, 0.5729, 0.8167], ["O", 0.1069, 0.9258, 0.9418], ["O", 0.9441, 0.6805, 0.862], ["Si", 0.6236, 0.8614, 0.8528], ["N", 0.4479, 0.4316, 0.8313], ["O", 0.7688, 0.2493, 0.7698], ["Ta", 0.1264, 0.6589, 0.6519], ["O", 0.2869, 0.5357, 0.8083], ["O", 0.6295, 0.9644, 0.8267], ["Si", 0.4142, 0.0073, 0.7513], ["O", 0.269, 0.4822, 0.7537], ["O", 0.5596, 0.0552, 0.6348], ["O", 0.9769, 0.0389, 0.9634], ["O", 0.7815, 0.4116, 0.8575], ["N", 0.3367, 0.2716, 0.7795], ["Si", 0.1721, 0.1714, 0.69], ["Ta", 0.4462, 0.9405, 0.8214], ["Si", 0.3219, 0.2602, 0.9348], ["O", 0.1596, 0.3024, 0.8354], ["Si", 0.8568, 0.558, 0.839], ["O", 0.5788, 0.6317, 0.7911], ["N", 0.1762, 0.8455, 0.6378], ["Ta", 0.7648, 0.3865, 0.8976], ["Si", 0.9212, 0.2879, 0.7582], ["O", 0.9218, 0.9497, 0.9093], ["O", 0.5482, 0.7572, 0.6303], ["Si", 0.4136, 0.2936, 0.653], ["O", 0.9585, 0.4528, 0.9617], ["O", 0.6418, 0.317, 0.9616], ["O", 0.7815, 0.8894, 0.6568], ["O", 0.5128, 0.4493, 0.7295], ["Si", 0.1936, 0.5133, 0.7806], ["Ta", 0.9614, 0.3067, 0.9413], ["O", 0.825, 0.6838, 0.6322], ["N", 0.4262, 0.0817, 0.8389], ["O", 0.569, 0.5333, 0.961], ["O", 0.858, 0.1977, 0.6382], ["O", 0.7829, 0.5452, 0.7104], ["O", 0.2546, 0.9716, 0.7513], ["O", 0.7936, 0.3027, 0.6863], ["O", 0.7134, 0.5066, 0.9148], ["O", 0.2714, 0.6422, 0.6369], ["Si", 0.9244, 0.0248, 0.7736], ["O", 0.92, 0.1427, 0.7536], ["O", 0.0278, 0.765, 0.7306], ["O", 0.6472, 0.2087, 0.9125], ["O", 0.0277, 0.1573, 0.6784], ["Ta", 0.4024, 0.2482, 0.8156], ["O", 0.9243, 0.1837, 0.9069], ["O", 0.9743, 0.0716, 0.8597], ["Si", 0.0829, 0.7454, 0.8817], ["O", 0.1788, 0.6749, 0.876], ["Ta", 0.6647, 0.2228, 0.6551], ["Ta", 0.3332, 0.355, 0.7463], ["O", 0.1281, 0.7382, 0.9663], ["O", 0.1692, 0.1635, 0.9212], ["O", 0.1326, 0.2983, 0.6311], ["Si", 0.3252, 0.6785, 0.8754], ["O", 0.1755, 0.9119, 0.8744], ["O", 0.4447, 0.8177, 0.858], ["O", 0.5217, 0.1737, 0.7475], ["O", 0.1263, 0.3425, 0.9591], ["N", 0.2084, 0.0953, 0.8305], ["N", 0.0241, 0.5932, 0.6898], ["O", 0.4935, 0.0401, 0.9587], ["O", 0.4399, 0.9303, 0.7238], ["N", 0.6225, 0.7171, 0.8473], ["O", 0.6491, 0.7007, 0.9233], ["O", 0.8195, 0.1685, 0.9623], ["O", 0.0234, 0.7035, 0.9131], ["Si", 0.0863, 0.878, 0.7557], ["O", 0.3035, 0.5346, 0.8628], ["Si", 0.1083, 0.7095, 0.8021], ["O", 0.7708, 0.8947, 0.7785], ["O", 0.4012, 0.6579, 0.9642], ["Si", 0.3012, 0.4503, 0.835], ["Si", 0.0264, 0.7573, 0.945], ["O", 0.0375, 0.3797, 0.7818], ["Si", 0.6114, 0.7818, 0.6619], ["N", 0.8585, 0.6885, 0.9582], ["Si", 0.0766, 0.134, 0.8331], ["Si", 0.9403, 0.6731, 0.7042], ["Si", 0.7086, 0.6081, 0.94], ["Si", 0.9535, 0.4161, 0.6961], ["O", 0.0193, 0.977, 0.756], ["O", 0.4251, 0.202, 0.9258], ["O", 0.704, 0.4401, 0.76], ["O", 0.964, 0.3781, 0.7288], ["Si", 0.883, 0.0444, 0.8887], ["O", 0.52, 0.253, 0.6689], ["O", 0.9266, 0.778, 0.6821], ["O", 0.7193, 0.9604, 0.8788], ["O", 0.4785, 0.4233, 0.6324], ["O", 0.1802, 0.653, 0.7789], ["O", 0.5723, 0.2654, 0.8005], ["Ta", 0.4556, 0.6053, 0.9322], ["Si", 0.0393, 0.0211, 0.934], ["Si", 0.6419, 0.2812, 0.7697], ["O", 0.3709, 0.4167, 0.9216], ["O", 0.0403, 0.9927, 0.6322], ["Si", 0.0131, 0.2557, 0.654], ["O", 0.7125, 0.3531, 0.6285], ["N", 0.5398, 0.7644, 0.7455], ["Si", 0.6522, 0.7464, 0.7659], ["O", 0.7359, 0.6875, 0.7468], ["O", 0.9327, 0.4196, 0.9089], ["O", 0.1986, 0.2075, 0.7234], ["O", 0.9876, 0.0898, 0.804], ["O", 0.3099, 0.3025, 0.6757], ["Si", 0.6032, 0.5994, 0.8243], ["O", 0.5346, 0.8278, 0.686], ["Si", 0.6807, 0.5309, 0.7363], ["O", 0.1803, 0.0327, 0.6805], ["O", 0.3143, 0.1432, 0.6335], ["O", 0.7353, 0.5701, 0.8232], ["Si", 0.1695, 0.9917, 0.6469]]}, "definitions": "The barrier for holes is the channel's valence edge less the insulator's, and that for electrons is the insulator's conduction edge less the channel's. By our own rule, the glass's valence edge passes over one filled level for every 20 anions, which in oxides usually puts it 0.2 to 0.7 eV under the highest, and with nitrogen can put it further. Its conduction edge passes over up to as many empty levels that are spread over fewer than ten atoms.", "run_times": ["r²SCAN and HSE06 on the channel's crystal (4 atoms): 11 s on 16 vCPUs (Intel Xeon).", "melt, quench and vibrations of the glass with PET-MAD, 6 runs (120 atoms): 2,368 to 2,620 s each on 4 vCPUs (AMD EPYC).", "r²SCAN relaxation of the glass in the DFT code, 6 runs (120 atoms): 159 to 442 s each on 16 vCPUs (AMD EPYC, Intel Xeon).", "levels of the glass in the DFT code, once with HSE06 and twice with dielectric-dependent PBE0, 6 runs (120 atoms): 275 to 693 s each on 16 vCPUs (AMD EPYC, Intel Xeon).", "melt and quench of the insulator on the channel with PET-MAD, 10 runs (296 atoms): 1,007 to 1,860 s each on 16 vCPUs (AMD EPYC, Intel Xeon).", "r²SCAN relaxation of the stack in the DFT code, 10 runs (386 atoms): 314 to 884 s each on 16 vCPUs (AMD EPYC, Intel Xeon)."]}